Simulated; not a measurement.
{"formula": "BaNd2S4", "space_group": "Pnma", "property": "Bader charges", "method": {"name": "r²SCAN+rVV10, with Bader's analysis of the density", "program": "our DFT code", "known_error": "In our tests on ten compounds of lanthanides with 4f in the core, our DFT code's charge on the lanthanide was 0.03 to 0.08 e higher than VASP's, and no other element's differed by more."}, "notes": ["Sites are numbered by element in the order of the structure's list, and are given only where an element's atoms differ by 0.05 e or more.", "A Bader charge is not an oxidation state: in a salt it's usually smaller, and in an alloy it also counts how the atoms share the space.", "Our own script averages the atoms' charges, and gives any maximum of the density on a bond between two like atoms of a non-metal or metalloid to those atoms.", "The remaining notes are on the crystal's structure and ground state.", "Nd is calculated as trivalent, with its 4f electrons held in the core, so their moment and levels are left out. Its PAW file is pslibrary's, regenerated with an added f projector that was set by agreement with VASP.", "The gap in r²SCAN+rVV10 is typically 20 to 30% too narrow, by our tests."], "caution": "The crystal's structure or ground state is in some doubt; see the notes after the results.", "structure": {"cell": {"a": 11.938, "b": 4.215, "c": 14.871}, "sites": [["Ba", "4c", 0.2596, 0.25, 0.1575], ["Nd", "4c", 0.0646, 0.25, 0.8911], ["Nd", "4c", 0.0999, 0.25, 0.3997], ["S", "4c", 0.0633, 0.25, 0.5849], ["S", "4c", 0.2776, 0.25, 0.817], ["S", "4c", 0.3544, 0.25, 0.5112], ["S", "4c", 0.4994, 0.25, 0.281]], "relaxed_in": "r²SCAN+rVV10", "starting_structure": "a calculated one from the Materials Project"}, "values": {"mean_charges_e": {"Ba": 1.48, "Nd": 1.96, "S": -1.35}, "charges_of_unlike_sites_e": {"S1": -1.33, "S2": -1.35, "S3": -1.4, "S4": -1.32}, "mean_basin_volumes_Å3": {"Ba": 25.9, "Nd": 19.2, "S": 30.7}}, "ground_state": {"method": "r²SCAN+rVV10", "program": "our DFT code", "energy_above_hull_meV_per_atom": 0, "magnetic_order_without_4f_moments": "none"}, "notes_on_the_results": {"notes": ["The remaining notes are on the crystal's structure and ground state.", "Learned potentials relaxed some other structures of this formula and put them higher, and DFT didn't calculate them, so one may still be lower."]}, "run_times": {"this_property": ["Our DFT code, r²SCAN+rVV10 single point with Bader charges (28 atoms, 60 k-points): 26 s on 16 vCPUs (AMD EPYC)."]}}